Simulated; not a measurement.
{"formula": "Rb2K2HgP2", "space_group": "R-3m", "property": "electric field gradients and quadrupole couplings", "method": {"name": "r²SCAN+rVV10", "program": "dft", "known_error": "These runs use's own PAW data, which differ from the ground state's."}, "notes": ["The gradients are for atoms at rest. Vzz is the tensor's principal value of largest size. A coupling is the size of eQVzz/h, for the isotope's tabulated quadrupole moment Q (Stone, IAEA, INDC(NDS)-0833, 2021).", "Spin–orbit coupling is left out, which can move the gradients at and beside Hg. In our tests it moved some heavy elements' by next to nothing, and Bi's in Bi₂Se₃ by over half.", "We haven't compared a gradient at Hg with measurement, so the known error doesn't cover it.", "The remaining notes are on the crystal's structure and ground state.", "Without spin–orbit coupling, a narrow gap in r²SCAN+rVV10 of a compound of Sb, Te, Hg or Tl can be too wide as well as too narrow."], "values": {"sites": {"Rb": {"Vzz_1e21_V_per_m2": 0.59, "asymmetry": 0.0, "isotope": "87Rb", "quadrupole_coupling_size_MHz": 1.91, "highest_NQR_line_MHz": 0.953}, "K": {"Vzz_1e21_V_per_m2": 3.17, "asymmetry": 0.0, "isotope": "39K", "quadrupole_coupling_size_MHz": 4.62, "highest_NQR_line_MHz": 2.31}, "Hg": {"Vzz_1e21_V_per_m2": -76.2, "asymmetry": 0.0, "Vzz_axis": "along c (towards a neighbouring P)", "isotope": "201Hg", "quadrupole_coupling_size_MHz": 713, "highest_NQR_line_MHz": 357}, "P": {"Vzz_1e21_V_per_m2": 5.51, "asymmetry": 0.0}}}, "structure": {"cell": {"a": 5.681, "c": 27.917}, "sites": [["Rb", "6c", 0, 0, 0.2065], ["K", "6c", 0, 0, 0.3862], ["Hg", "3a", 0, 0, 0], ["P", "6c", 0, 0, 0.0854]], "relaxed_in": "r²SCAN+rVV10", "starting_structure": "a calculated one, made by putting other elements into a structure from the Materials Project or the Crystallography Open Database and relaxing it with the learned potential PET-OMat"}, "ground_state": {"method": "r²SCAN+rVV10", "program": "dft", "energy_above_hull_meV_per_atom": 2, "magnetic_order": "none"}, "run_times": {"this_property": ["r²SCAN+rVV10 single point with electric field gradients (7 atoms, 196 k-points): 28 s on 4 vCPUs (Intel Xeon)."]}}